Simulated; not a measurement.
{"formula": "Li2CdZnF6", "space_group": "R3", "property": "refractive index and optical absorption", "method": {"name": "r²SCAN by independent particles, moved to HSE06's gap, without excitons, local fields, phonons or spin–orbit coupling", "program": "dft", "known_error": "In our tests on 54 crystals with direct gaps over 1.2 eV, it missed the refractive index measured below the gap by 3% on average, while Abbe numbers were about a quarter too high, and absorption near the edge was often only half the measured."}, "notes": ["The onsets rest on HSE06's gap, which is too narrow in such halides, and leave out excitons, which lower a real edge and so take back part of that error. In our tests on five, that gap lay from 1.5 eV under the measured edge of absorption to 0.3 above it.", "The remaining notes are on the crystal's structure and ground state.", "The gap of a halide in r²SCAN is typically 25 to 35% too narrow, by our tests."], "values": {"refractive_index_at_long_wavelengths": 1.49, "electronic_permittivity": 2.21, "refractive_index_at_589_nm": 1.5, "refractive_index_at_589_nm_by_polarisation": {"across c": 1.5, "along c": 1.49}, "birefringence_at_long_wavelengths": 0.011, "birefringence_at_589_nm": 0.011, "abbe_number": 83, "onset_of_direct_absorption_at_1_per_μm_eV": 7.11, "onset_above_band_gap_eV": 0.77, "onset_of_direct_absorption_at_10_per_μm_eV": 7.67, "direct_absorption_at_589_nm_per_μm": 0, "efficiency_of_an_ideal_solar_cell_0.5_μm_thick_by_direct_absorption_percent": 0.0}, "structure": {"cell": {"a": 5.211, "c": 14.018}, "sites": [["Li", "3a", 0, 0, 0], ["Li", "3a", 0, 0, 0.4955], ["Cd", "3a", 0, 0, 0.2126], ["Zn", "3a", 0, 0, 0.7046], ["F", "9b", 0.0081, 0.3231, 0.0995], ["F", "9b", 0.02, 0.6237, 0.2712]], "relaxed_in": "r²SCAN", "starting_structure": "a calculated one from the Alexandria database"}, "ground_state": {"method": "r²SCAN", "program": "dft", "energy_above_hull_meV_per_atom": 31, "magnetic_order": "none"}, "notes_on_the_results": {"notes": ["Every transition is moved up by 1.65 eV, which makes the least direct gap 6.34 eV, as in HSE06. That is also its band gap.", "The transition across r²SCAN's least direct gap, at Γ, is forbidden or nearly so: its Kane energy 2|p|²/m is under 0.01 eV. The first transition at that point whose mean Kane energy is 1 eV or more lies 1.01 eV higher.", "Direct absorption that is under 1 per μm, but can still matter in a thick piece, begins at the least direct gap of 6.34 eV.", "Some polarisation reaches 1 per μm at 7.09 eV, and at 7.20 eV all of them do, a spread of 0.11 eV. By axis, it is first reached at 7.09 eV across c and 7.20 eV along c.", "Up to 13 eV, the mean ε₂, smoothed by 0.1 eV, has peaks of 1.1 at 8.9 eV and 1.2 at 10.2 eV."]}, "run_times": {"this_property": ["HSE06 single point with band energies (10 atoms, 4×4×4 k-mesh, bands at 1 k-point): 6 s on 16 vCPUs (AMD EPYC).", "r²SCAN single point with independent-particle optics (10 atoms, 162 k-points, 81-point k-mesh for the optics, 67 bands, k·p interpolation between the k-points): 39 s on 4 vCPUs (Intel Xeon).", "r²SCAN single point with independent-particle optics (10 atoms, 162 k-points, 1 k-point for the optics, 18 empty bands): 22 s on 4 vCPUs (Intel Xeon).", "Together these used 5.7 vCPU-minutes."]}}